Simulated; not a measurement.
{"formula": "Cu2ZnSiS4", "space_group": "Pc", "property": "quasiparticle band gap", "method": {"name": "G₀W₀ from r²SCAN with the DFT code's correction for the incomplete basis, without phonons or spin–orbit coupling, but for the values that name the coupling", "program": "The DFT code, with the basis correction from", "known_error": "In our tests on 40 compounds of Cu, G₀W₀ from r²SCAN with the basis correction and the self-energy's diagonal alone missed 26 measured band gaps by 0.3 eV on average (by 14% in the median) and by 0.8 at worst, and was too wide in 6 and too narrow in 20. It lay from 0.19 eV below to 0.78 eV above the 14 measured optical gaps, which excitons can lower, and differed from them by 7% in the median. Spin–orbit coupling was included in those tests."}, "notes": ["For the gap with spin–orbit coupling, each band edge is moved as the coupling moves it in r²SCAN.", "Excitons absorb light below this gap: by some tens of meV in a covalent semiconductor, by up to several tenths of an eV in an oxide, and by 1 to 4 eV where molecular ions or separate groups, such as NO₂⁻ or VO₄³⁻, hold them."], "structure": {"cell": {"a": 6.112, "b": 6.368, "c": 9.575, "beta": 129.64}, "sites": [["Cu", "2a", 0, 0.1542, 0], ["Cu", "2a", 0.2458, 0.329, 0.7508], ["Zn", "2a", 0.747, 0.3254, 0.2467], ["Si", "2a", 0.5033, 0.1732, 0.499], ["S", "2a", 0.1566, 0.175, 0.5034], ["S", "2a", 0.3762, 0.3297, 0.2586], ["S", "2a", 0.6209, 0.1424, 0.9947], ["S", "2a", 0.8625, 0.3263, 0.7397]], "relaxed_in": "r²SCAN", "starting_structure": "a calculated one from the Materials Project"}, "values": {"band_gap_eV": 3.09, "gap_type": "direct", "valence_top_at": "Γ", "conduction_bottom_at": "Γ", "least_direct_gap_eV": 3.09, "numerical_error_eV": 0.25, "quasiparticle_weight_at_valence_top": 0.72, "quasiparticle_weight_at_conduction_bottom": 0.8, "gap_between_the_same_states_in_r²SCAN_eV": 2.13, "gap_between_the_same_states_with_bare_exchange_eV": 12.0, "band_gap_with_spin_orbit_eV": 3.08, "least_direct_gap_with_spin_orbit_eV": 3.08}, "measured": ["Measured on Cu2ZnSiS4 (orthorhombic, wurtzite-derived, Pmn21): band gap 2.94 eV.", "Measured on Cu2ZnSiS4 (α, orthorhombic): band gap 3.04 eV.", "Measured on Cu2ZnSiS4 (phase not stated): optical gap 3.25 eV (300 K, unpolarized, absorption).", "Measured on Cu2ZnSiS4 (wurtz-stannite, Pmn21): smallest direct gap 3.32 eV (300 K).", "Measured on Cu2ZnSiS4 (wurtz-stannite, Pmn21): smallest direct gap 3.39 eV (single crystal, E perpendicular to c, extrapolated to 0 K, piezoreflectance)."], "ground_state": {"method": "r²SCAN", "program": "dft", "energy_above_hull_meV_per_atom": 0, "band_gap_eV": 2.13, "magnetic_order": "none"}, "notes_on_the_results": {"notes": ["On 16 k-points, with the screening and the empty bands cut off at 100 eV, G₀W₀'s gap is an unconverged 2.61 eV between the final edge states. Extrapolating the mesh, from 8 and 16 points, changes that by +0.03 eV. The DFT code's own correction for the incomplete basis, taken from two further runs on that finer mesh, one without it and one with it and with the program's own choice of bands and screening cutoff, changes it by +0.45 eV. The numerical error is about ±0.25 eV, mostly from the basis. The basis's share of that error isn't measured for this crystal, but is taken as 40% of the correction, and at least 0.25 eV.", "The compact d levels of Cu and Zn converge very slowly with the basis in GW, so where they form a band edge, the gap rests on the DFT code's correction for that basis, and may be off by a few tenths of an eV. Its accuracy isn't established for Zn, where the error may be larger.", "Spin–orbit coupling changes r²SCAN's gap by under 0.02 eV.", "As is usual, this G₀W₀ takes only the self-energy's diagonal, and linearises the quasiparticle equation. The weights Z are from the runs without the basis correction.", "The DFT code gives the quasiparticle levels and their correction for the basis, and our own scripts extrapolate them in k-points and interpolate them onto a denser mesh of k-points."]}, "run_times": {"this_property": ["G₀W₀@r²SCAN quasiparticle energies with their ground state (16 atoms, 8 k-points, 730 bands, 100 eV screening cutoff): 55 s on 4 vCPUs (AMD EPYC).", "G₀W₀@r²SCAN quasiparticle energies with their ground state (16 atoms, 16 k-points, 730 bands, 100 eV screening cutoff): 39 s on 16 vCPUs (Intel Xeon).", "r²SCAN single point with band energies (16 atoms, 36 k-points, bands at 3 k-points): 17 s on 4 vCPUs (Intel Xeon Platinum 8488C).", "G₀W₀@r²SCAN quasiparticle energies without the basis correction, with their ground state (16 atoms, 16 k-points, 730 bands, 100 eV screening cutoff): 1.7 min on 4 vCPUs (Intel Xeon).", "G₀W₀@r²SCAN quasiparticle energies with the basis correction, with their ground state (16 atoms, 16 k-points, 462 bands, 101 eV screening cutoff): 93 s on 4 vCPUs (Intel Xeon).", "r²SCAN+SOC single point with band energies (16 atoms, 36 k-points, with a search for the band edges over many further k-points): 31 s on 16 vCPUs (AMD EPYC).", "Together these used 37 vCPU-minutes."]}}